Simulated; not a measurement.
{"formula": "Nb2C", "space_group": "Pnnm", "property": "optical response and colour of a metal", "method": {"name": "r²SCAN", "program": "dft", "known_error": "In our tests on 21 metals, its reflectance near 633 nm missed the measured one by 4 percentage points in the median, but by 19 to 28 in copper, TiN and AuAl₂, and in an earlier test by 38 in VN."}, "notes": ["The spectrum is that of independent particles, without local fields or spin–orbit coupling. The free electrons' damping isn't calculated, but taken as 0.1 eV. The transitions between bands are smeared by 0.1 eV, and their lifetimes, which would smooth peaks and dips, are left out.", "A reflectance is a flat surface's at normal incidence, and the colour is that of its mirror reflection in daylight. They and ε are means over polarisations. The film is free-standing and has that mean ε, and the sunlight is AM1.5G. The sphere is far smaller than the wavelength, and a value for a range is a mean over photon energy.", "The lowest plasmon is taken as the first energy at which ε₁ rises through zero with an ε₂ under 2, or under 5 if that zero is sharp. The strongest peak of energy loss can lie far higher. Over 8 eV ε₁ often grazes zero, so the plasmon can be many eV wide, and another zero could have counted. Its energy hasn't been tested against measurement."], "caution": "The crystal's structure or ground state is in some doubt; see the notes after the results.", "structure": {"cell": {"a": 4.936, "b": 5.529, "c": 3.079}, "sites": [["Nb", "4g", 0.2419, 0.3466, 0], ["C", "2a", 0, 0, 0]], "relaxed_in": "r²SCAN", "starting_structure": "a calculated one from the Open Quantum Materials Database"}, "values": {"unscreened_plasma_energy_of_free_electrons_eV": 3.85, "least_unscreened_plasma_energy_over_polarisations_eV": 3.74, "polarisation_of_plasmon_and_onset": "none, as they are those of the mean ε", "lowest_plasmon_eV": 21.82, "interband_onset_eV": null, "reflectance_percent": {"450 nm": 48, "550 nm": 51, "633 nm": 51, "650 nm": 52}, "permittivity_at_633_nm": {"ε1": 5.0, "ε2": 21}, "interband_ε2": {"0.5 eV": 46, "0.75 eV": 41, "1 eV": 35, "1.25 eV": 30, "1.5 eV": 27, "2 eV": 20, "3 eV": 17, "5 eV": 12}, "colour_CIELAB": {"L*": 77, "a*": -2, "b*": 2, "C*": 3}, "sunlight_absorbed_by_an_opaque_piece_percent": 45, "daylight_through_a_10_nm_film_percent": 21, "width_of_hyperbolic_range_eV": 0.0, "absorption_of_a_small_sphere_in_water_um2_per_um3": {"400 to 700 nm": 12, "700 to 1350 nm": 4.7}, "mean_interband_ε2_from_800_to_2500_nm": 35}, "ground_state": {"method": "r²SCAN", "program": "dft", "energy_above_hull_meV_per_atom": 11, "magnetic_order": "none"}, "notes_on_the_results": {"notes": ["The free electrons' plasma energy is 3.85 eV (3.9 along a, 3.9 along b and 3.7 along c). The mean ε₁ first rises through zero at 0.77 eV, but with an ε₂ of 43 that is too damped to count as a plasmon. The lowest zero that is sharp, or has little loss, is the plasmon at 21.82 eV.", "The mean ε₂ of the transitions between bands is already over 1 at 0.3 eV, the lowest energy that is looked at, so no onset is given. A clear window, in which it stays under 1 just above the plasmon, is looked for only where the plasmon lies under 5 eV.", "At 633 nm, depending on the polarisation, it reflects 50% along a, 53% along b and 51% along c, a contrast of 2 points by the unrounded values.", "The absorption of a small sphere of it in water has no strong, clear peak between 0.5 and 5 eV, but rises to 42 μm² per μm³ by 5 eV. The sphere's plasmon needs ε₁ near −3.5 and a small ε₂.", "From 4.09 eV to 5.01 eV, ε₁ is negative for one polarisation and positive for another, and that is the widest of several such stretches. But to count as hyperbolic it has to be larger in size than ε₂ in both, and no such range is 0.05 eV wide. Within that stretch it comes nearest at 4.40 eV, where ε is −2.0 + 14i along a, 3.3 + 12i along b and −2.8 + 13i along c.", "The remaining notes are on the crystal's structure and ground state.", "The crystal lies 11 meV per atom above another structure of this formula, one from the Materials Project in space group Pnma."]}, "run_times": {"this_property": ["r²SCAN single point with independent-particle optics (6 atoms, 672 k-points, 168-point k-mesh for the optics, 79 bands, k·p interpolation between the k-points): 35 s on 4 vCPUs (AMD EPYC)."]}}